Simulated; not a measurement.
{"formula": "K2NaTlAs2", "space_group": "Ibam", "property": "electric field gradients and quadrupole couplings", "method": {"name": "r²SCAN+rVV10", "program": "dft", "known_error": "In our tests on 74 crystals, 83 quadrupole couplings of various elements lay typically 10% from the measured ones, and within 25% four times in five, though small ones can be far off."}, "notes": ["The gradients are for atoms at rest. Vzz is the tensor's principal value of largest size. A coupling is the size of eQVzz/h, for the isotope's tabulated quadrupole moment Q (Stone, IAEA, INDC(NDS)-0833, 2021).", "Spin–orbit coupling is left out, which can move the gradients at and beside Tl. In our tests it moved some heavy elements' by next to nothing, and Bi's in Bi₂Se₃ by over half.", "We haven't compared a gradient at Tl with measurement, so the known error doesn't cover it.", "The remaining notes are on the crystal's structure and ground state.", "Without spin–orbit coupling, a narrow gap in r²SCAN+rVV10 of a compound of Sb, Te, Hg or Tl can be too wide as well as too narrow."], "values": {"sites": {"K": {"Vzz_1e21_V_per_m2": -1.2, "asymmetry": 0.32, "isotope": "39K", "quadrupole_coupling_size_MHz": 1.76, "highest_NQR_line_MHz": 0.893}, "Na": {"Vzz_1e21_V_per_m2": 0.52, "asymmetry": 0.52, "isotope": "23Na", "quadrupole_coupling_size_MHz": 1.32, "highest_NQR_line_MHz": 0.688}, "Tl": {"Vzz_1e21_V_per_m2": 5.02, "asymmetry": 0.06}, "As": {"Vzz_1e21_V_per_m2": -19.9, "asymmetry": 0.05, "Vzz_axis": "at 87° to its shortest bond (to Tl)", "isotope": "75As", "quadrupole_coupling_size_MHz": 150, "highest_NQR_line_MHz": 75.0}}}, "structure": {"cell": {"a": 6.706, "b": 15.328, "c": 6.865}, "sites": [["K", "8j", 0.2443, 0.1735, 0], ["Na", "4a", 0, 0, 0.25], ["Tl", "4b", 0.5, 0, 0.25], ["As", "8j", 0.2268, 0.3952, 0]], "relaxed_in": "r²SCAN+rVV10", "starting_structure": "a calculated one from the Open Quantum Materials Database"}, "ground_state": {"method": "r²SCAN+rVV10", "program": "dft", "energy_above_hull_meV_per_atom": 0, "magnetic_order": "none"}, "notes_on_the_results": {"notes": ["Among the atoms of As, Vzz lies along 2 different directions.", "By Löwdin's projections, As's p orbital along the axis of Vzz holds 1.67 electrons, and the two across it 1.28 each on average. These counts move charge from anions to cations, so they compare only between sites with like neighbours, and to about 0.03 electron. In our tests such counts followed large changes of a gradient, but not always those of about 10%."]}, "run_times": {"this_property": ["r²SCAN+rVV10 single point with electric field gradients (12 atoms, 120 k-points): 44 s on 4 vCPUs (Intel Xeon).", "r²SCAN+rVV10 single point (12 atoms, 120 k-points): 51 s on 4 vCPUs (Intel Xeon).", "Together these used 6.3 vCPU-minutes."]}}